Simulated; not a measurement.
{"formula": "BaPdSb", "space_group": "I4_1md", "property": "Mössbauer parameters", "of": {"nucleus": "121Sb"}, "method": {"name": "r²SCAN+rVV10", "program": "dft", "known_error": "In our tests its isomer shifts missed 16 measured ones by 0.5 mm/s on average, and its quadrupole couplings missed 83 measured ones of various elements, three of them Sb's, by 10% in the median."}, "notes": ["The parameters are for atoms at rest. Velocities are for the γ ray of 37.13 keV. The coupling is eQVzz, for the ground level's tabulated quadrupole moment Q of −543 mb (Stone, IAEA, INDC(NDS)-0833, 2021).", "The isomer shift is against InSb, from the density at the nucleus by a straight line that is fitted to the measured shifts of 16 sites. In our tests that line put InSb itself at +0.47 mm/s, and not at zero. How well it ranks similar crystals hasn't been tested.", "Spin–orbit coupling is left out, which can move the gradients at and beside Sb. In our tests it moved some heavy elements' by next to nothing, and Bi's in Bi₂Se₃ by over half."], "values": {"sites": {"Sb": {"isomer_shift_mm_per_s": 1.06, "quadrupole_coupling_mm_per_s": 3.63, "Vzz_1e21_V_per_m2": -8.28, "asymmetry": 0.33, "Vzz_axis": "at right angles to c"}}}, "structure": {"cell": {"a": 4.684, "c": 15.947}, "sites": [["Ba", "4a", 0, 0, 0], ["Pd", "4a", 0, 0, 0.4143], ["Sb", "4a", 0, 0, 0.5817]], "relaxed_in": "r²SCAN+rVV10", "starting_structure": "a calculated one from the Alexandria database"}, "ground_state": {"method": "r²SCAN+rVV10", "program": "dft", "energy_above_hull_meV_per_atom": 0, "magnetic_order": "none"}, "notes_on_the_results": {"notes": ["By Löwdin's projections, Sb's valence shell holds 1.52 s and 3.67 p electrons, of which the p orbital along the axis of Vzz holds 1.29 electrons, and the two across it 1.19 each on average. These counts move charge from anions to cations, so they compare only between sites with like neighbours, and to about 0.03 electron. In our tests an imbalance of under 0.2 electron followed the gradient poorly. In a few test crystals an s electron was worth about −19 mm/s of shift, and a p electron +1."]}, "run_times": {"this_property": ["r²SCAN+rVV10 single point with electric field gradients (6 atoms, 2,352 k-points): 20 s on 16 vCPUs (AMD EPYC).", "r²SCAN+rVV10 single point with electric field gradients (6 atoms, 1,125 k-points): 36 s on 4 vCPUs (AMD EPYC).", "r²SCAN+rVV10 single point (6 atoms, 512 k-points): 36 s on 4 vCPUs (AMD EPYC).", "Together these used 10 vCPU-minutes."]}}